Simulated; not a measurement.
{"formula": "PrIrP", "space_group": "I4_1md", "property": "surface energy and work function", "of": {"face": "(1 0 1)", "terminations": ["Pr, with Ir at 0.64 Å beneath it as cut", "Pr, with P at 0.68 Å beneath it as cut"]}, "method": {"name": "r²SCAN on a slab", "program": "our DFT code", "known_error": "In our r²SCAN tests, work functions were 0.2 eV too low on average and up to 0.7 (37 faces of 16 crystals), and five elements' mean surface energies within 21% of measurement; compounds' are untested."}, "notes": ["The surface stress is rough: in our test on one face of a metal, it went from 0.8 to 1.9 N/m with the mesh and the thickness.", "The cut breaks 16.4 Pr–Ir (3.08 to 3.18 Å), 16.4 Pr–P (3.13 to 3.18 Å) and 3.3 Ir–P (2.37 Å) bonds per nm², for the two new faces together.", "The slab's two sides differ, so its energy and stress are their means, and any pair of numbers is in the order of the terminations.", "The slab is bare and stoichiometric. A learned potential (PET-OMat) chose its cut and starting positions, from which r²SCAN relaxed it, with its middle held. A reconstruction may have been missed, and no other thickness was tried.", "The values leave out spin–orbit coupling.", "The remaining notes are on the crystal's structure and ground state.", "A real form can lie above another if it is made at high pressure or temperature. DFT can also misrank two forms, as r²SCAN puts rutile above anatase, and hcp Co above bcc.", "Pr is calculated as trivalent, with its 4f electrons held in the core, so their moment and levels are left out. Its PAW file is pslibrary's, regenerated with an added f projector that was set by agreement with VASP.", "The ground state's values with spin–orbit coupling are our DFT code's without it, plus the changes that VASP finds in r²SCAN, since our DFT code can't add it with our PAW files that hold 4f electrons in the core."], "caution": "Some of these results are doubtful; see the notes after them.", "values": {"mean_surface_energy_J_per_m2": 1.33, "work_function_eV": [2.61, 2.46], "mean_tensile_surface_stress_averaged_over_directions_N_per_m": 1.2, "outer_atoms_move_out_from_slab_middle_A": [{"Pr": -0.22}, {"Pr": -0.24}]}, "structure": {"cell": {"a": 4.136, "c": 14.181}, "sites": [["Pr", "4a", 0, 0, 0], ["Ir", "4a", 0, 0, 0.4114], ["P", "4a", 0, 0, 0.5792]], "relaxed_in": "r²SCAN", "starting_structure": "a calculated one from the Materials Project", "slab": {"atoms": 24, "thickness_A": 15.9, "surface_cell": {"a": 4.14, "b": 7.67, "gamma": 105.6}}}, "ground_state": {"method": "r²SCAN", "program": "our DFT code", "energy_above_hull_meV_per_atom": 58, "magnetic_order_without_4f_moments": "none"}, "notes_on_the_results": {"notes": ["The final run, on a finer mesh than the relaxation's, leaves forces of up to 0.09 eV/Å, so the moves are rough.", "The remaining notes are on the crystal's structure and ground state.", "The crystal lies 58 meV per atom above another structure of this formula, one from Alexandria in space group P2_13."]}, "run_times": {"this_property": ["The learned potential PET-OMat, first guess at the structure, which DFT may not use (6 atoms): 11 s on 4 vCPUs (AMD EPYC).", "The learned potential PET-OMat, screening and relaxations of candidate slabs, 3 runs (at most 112 atoms): from 23 s (1 face) to 2.6 min (12 faces) on 16 vCPUs (AMD EPYC), summing to 3.6 min.", "Our DFT code, r²SCAN relaxation in a fixed cell, 4 runs (cell with vacuum): from 20 s (12 atoms, 81 k-points, 5 steps) to 66 s (24 atoms, 45 k-points, 6 steps) on 16 vCPUs (AMD EPYC), summing to 2.9 min.", "Our DFT code, r²SCAN single point, 5 runs: from 22 s (12 atoms, 10×10×10 k-mesh) to 67 s (24 atoms, 112 k-points, cell with vacuum) on 16 vCPUs (AMD EPYC), summing to 3.5 min.", "Our DFT code, r²SCAN single point, 3 runs (6 atoms): from 67 s (1,960 k-points) to 2.2 min (1,904 k-points) on 4 vCPUs (AMD EPYC), summing to 5.3 min.", "Together these used 3.0 vCPU-hours.", "These runs were for 4 cuts of its faces together."]}}